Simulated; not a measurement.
{"formula": "LaHPo", "space_group": "P-6m2", "property": "self-trapping of a carrier as a small polaron", "of": {"carrier": "hole"}, "method": {"name": "r²SCAN supercell at one k-point, searched from several distortions in PBEsol, with the carrier's self-interaction avoided by taking its energy from an orbital of the distorted, neutral cell and its forces from a run with a twentieth of it, and corrected for the cell's size", "program": "VASP 6.6.1, with our DFT code for the permittivities, and pydefect 0.10.1 for the correction", "known_error": "In 34 cases in oxides and halides, of which only three were free holes, it agreed with measurement on whether a carrier traps itself."}, "notes": ["The values leave out spin–orbit coupling.", "The remaining notes are on the crystal's structure and ground state.", "Nearly all the compounds of Po from which the hull is built are copies of like elements' compounds, so a missing competing phase is likelier than usual.", "Without spin–orbit coupling, the gap in r²SCAN of a compound of Pb, Bi or Po can be far wider than the real one, as it is in PbTe and Bi₂Te₃.", "With spin–orbit coupling a gap in r²SCAN is usually too narrow, so it needn't be nearer the real one than the gap without."], "caution": "Some of these results are doubtful; see the notes after them.", "values": {"trapping_energy_eV": null}, "structure": {"cell": {"a": 4.294, "c": 4.568}, "sites": [["La", "1a", 0, 0, 0], ["H", "1c", "1/3", "2/3", 0], ["Po", "1f", "2/3", "1/3", 0.5]], "relaxed_in": "r²SCAN", "starting_structure": "a guess, made by putting other elements into another crystal's structure, with its cell estimated from like compounds, by learned potentials and a fit to DFT's volumes"}, "ground_state": {"method": "r²SCAN", "program": "our DFT code", "energy_above_hull_meV_per_atom": 0, "magnetic_order": "none"}, "notes_on_the_results": {"notes": ["The supercell has 48 atoms, and its images lie 11.4 Å apart. In that cell, at one mean-value k-point, away from Γ, VASP relaxed nine starting distortions with PBEsol, and then with r²SCAN the lowest that stayed localised. In r²SCAN, at that k-point, the undistorted cell's highest filled orbital is 73% on Po and 27% on La, counting only what lies within spheres about the atoms. The hole's level is the energy of the highest filled orbital of the distorted, neutral cell.", "Self-trapping energy: not settled, since from one starting structure its level reached the other band edge, which a semilocal gap puts too near, and the method can't follow it there.", "In the lowest localised structure that was reached in r²SCAN, by a relaxation that didn't finish, the hole costs 2.88 eV more than a free one at the valence-band top, and its level lies 1.00 eV above that edge. That energy includes anything that the crystal would gain by the same distortion without the hole. These numbers, and the structure below, are only for information and may be wrong.", "27% of its orbital is on one La, with 23% in all on two H nearby. The La's 3 bonds to H, of 2.48 Å, change by between −0.84 and +0.29 Å, and its 6 bonds to Po, of 3.37 Å, hardly change. The La moves 0.36 Å relative to those neighbours. Of the atoms that hold it, one H and one La close from 2.48 to 1.64 Å.", "These energies already include pydefect's correction for the cell's small size, mostly for the ions' polarisation beyond it. It lowers the hole's energy by 0.04 eV and deepens its level by 0.11 eV, but those parts depend on the supercell. The correction uses a high-frequency permittivity of 9.2 to 10.1 by axis, and a static permittivity of 14.4 to 16.9 by axis."]}, "run_times": {"this_property": ["Our DFT code, r²SCAN single point (3 atoms, 135 k-points): 2 s on 4 vCPUs (Intel Xeon).", "Our DFT code, r²SCAN DFPT Γ-point phonons, permittivity and Born charges with their ground state (3 atoms, 294 k-points, 384-point k-mesh for the field's response in a reduced basis, 1,440-point k-mesh for the sum of the electric susceptibility): 73 s on 4 vCPUs (AMD EPYC).", "pydefect, finite-size charge corrections, 5 runs: 2 to 3 s each on 4 vCPUs, summing to 12 s."]}}